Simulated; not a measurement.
{"formula": "In4AsP3", "space_group": "Amm2", "property": "point defect", "of": {"defect": "interstitial H"}, "method": {"name": "r²SCAN+rVV10 supercell at one k-point, searched from several starting structures in PBEsol, corrected for its size, and set against HSE06's band edges", "program": "VASP 6.6.1, with our DFT code for the band edges and the permittivity, and pydefect 0.10.1 for the correction", "known_error": "Hydrogen's levels were 0.07 eV from measured ones on average in eight semiconductors; formation energies were 0.5 eV off for Schottky and Frenkel pairs, nearly all in halides, and a like calculation of neutral oxygen vacancies was 0.8 eV off."}, "notes": ["Charges from +3 to −1 were calculated, in a supercell of 48 atoms whose images lie 11.1 Å apart. There, at one mean-value k-point, away from Γ, VASP relaxed 21 defect structures with PBEsol, and then, with r²SCAN+rVV10, the best at each charge that the defect held. A relaxation stops, often at its first step in the second functional, once it is predicted to gain under 4 meV more in the first or 8 meV in the second, and that gain is counted. One that runs out of steps may have up to 50 meV left. The size correction (after Kumagai and Oba) uses a static permittivity of 13.1 to 13.2 by axis.", "H₂ is taken as no richer than at 1000 K and 1 bar, and all else is at 0 K."], "caution": "Some of these results are doubtful; see the notes after them.", "structure": {"cell": {"a": 4.195, "b": 8.392, "c": 11.87}, "sites": [["In", "2a", 0, 0, 0], ["In", "2a", 0, 0, 0.4955], ["In", "4e", 0.5, 0.2456, 0.2438], ["As", "2b", 0.5, 0, 0.8704], ["P", "2b", 0.5, 0, 0.371], ["P", "4d", 0, 0.2493, 0.6208]], "relaxed_in": "r²SCAN+rVV10", "starting_structure": "a calculated one from the Materials Project"}, "values": {"host_band_gap_eV": 1.1, "stable_charges": [1, -1], "further_charges_may_be_stable": true, "transition_levels": [{"charges": "+1/-1", "above_valence_band_eV": 1.08, "below_conduction_band_eV": 0.02}], "formation_energy_with_fermi_level_at_valence_band_top_eV": {"+1": 0.97, "-1": 3.13}, "formation_energy_with_fermi_level_in_mid_gap_eV": 1.52, "growth_for_these_energies": {"favours_the_defect": "most", "chemical_potentials_from_elements_at_0_K_eV": {"H": -0.71}, "in_equilibrium_with": ["H₂ gas at 1000 K and 1 bar"]}}, "ground_state": {"method": "r²SCAN+rVV10", "program": "our DFT code", "energy_above_hull_meV_per_atom": 4, "magnetic_order": "none"}, "notes_on_the_results": {"notes": ["Aligned by the mean electrostatic potential, HSE06's valence-band top lies 0.20 eV below r²SCAN+rVV10's, and its conduction-band bottom 0.13 eV above r²SCAN+rVV10's, whose gap is 0.77 eV with the supercell's settings. Unless it is said below, a deep level stays put while those edges move, so its depth changes by that edge's shift.", "The level (+1/−1) takes more than one electron at once, but there the charge 0 lies 0.01 eV higher by a hydrogen-like estimate, so near that a negative U isn't shown.", "At a charge of +1, it has 1 P at 1.40 Å. At a charge of −1, it has 2 In at 2.06 to 2.26 Å.", "The level (+1/−1) lies so near the conduction-band bottom that the charge −1 may not be stable. Only its likeliest places were calculated, so a lower one may have been missed. Only the nearest neighbours are listed, so longer bonds may be left out.", "The remaining notes are on the crystal's structure and ground state.", "At its size, the gap in r²SCAN+rVV10 is typically 20 to 40% too narrow, by our tests, and can be under half the real one."]}, "run_times": {"this_property": ["Our DFT code, r²SCAN single point, 2 runs (8 atoms): 9 s (54 k-points) and 14 s (225 k-points) on 4 vCPUs (AMD EPYC).", "Our DFT code, r²SCAN single point with band energies (8 atoms, 120 k-points, bands at 124 k-points): 11 s on 16 vCPUs (AMD EPYC).", "Our DFT code, r²SCAN single point with band energies, 2 runs (8 atoms, bands at 4 k-points): 7 s (96 k-points) and 10 s (120 k-points) on 4 vCPUs (AMD EPYC).", "Our DFT code, HSE06 single point with band energies (8 atoms, 105 k-points, bands at 1 k-point): 61 s on 16 vCPUs (AMD EPYC).", "Our DFT code, r²SCAN DFPT Γ-point phonons, permittivity and Born charges with their ground state (8 atoms, 225 k-points, further k-points of its own for the field's response): 78 s on 16 vCPUs (AMD EPYC).", "pydefect, finite-size charge corrections, 21 runs: 2 to 3 s each on 4 vCPUs (AMD EPYC), summing to 46 s.", "Its runs, timed or not, include those on the perfect crystal, and any on an element, but not those behind its hull of competing phases."]}}